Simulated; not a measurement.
{"formula": "MgScTiS4", "space_group": "Imma", "property": "lattice thermal conductivity", "of": {"temperature_K": 300}, "method": {"name": "harmonic phonons by finite displacements in r²SCAN", "program": "The DFT code for the forces and phonopy 4.13 for the interpolation, with our own scripts for the force constants and sums"}, "notes": ["The electrons are smeared by 0.15 eV, which weakens any anomaly that comes from the Fermi surface.", "The k-points can move a metal's low modes far: in our tests a denser mesh raised one by half in one metal, and made a large imaginary one real in another.", "The spectrum is that of this magnetic state, and weak moments that the real metal lacks could hide an instability.", "r²SCAN can invent an imaginary mode in a magnetic metal: in our test it gave a stable ferromagnet (hcp Co) a large one, in two programs.", "Wavevectors q are in the reciprocal axes of the conventional cell.", "The remaining notes are on the crystal's structure and ground state.", "Without a U, r²SCAN can turn an insulating sulfide or selenide with moments into a metal, as r²SCAN did GaV₄S₈ in our tests, though most such metals had no gap in HSE06 either.", "r²SCAN can give a metal moments that are too large, or that the real one lacks, and can choose the wrong order."], "caution": "Some of these results are doubtful; see the notes after them.", "structure": {"cell": {"a": 7.374, "b": 7.488, "c": 10.54}, "sites": [["Mg", "4e", 0, 0.25, 0.6259], ["Sc", "4a", 0, 0, 0], ["Ti", "4c", 0.25, 0.25, 0.25], ["S", "8h", 0, 0.0209, 0.2451], ["S", "8i", 0.2382, 0.25, 0.0127]], "relaxed_in": "r²SCAN", "starting_structure": "a calculated one from the Materials Project"}, "values": {"conductivity_W_per_m_K": null}, "ground_state": {"method": "r²SCAN", "program": "dft", "energy_above_hull_meV_per_atom": 44, "magnetic_order": "ferromagnetic", "kind_of_order_is_decided_in_this_method": false}, "notes_on_the_results": {"notes": ["No conductivity was calculated, since the Boltzmann equation needs every phonon to be real.", "Harmonic force constants are symmetric, but those from this crystal's frozen waves depart from that by up to 2.4 eV/Å², where under 0.01 is usual. So the waves' forces are unsound, perhaps because the electrons didn't keep one state as the atoms moved, and they don't show whether the crystal would distort. None of the spectrum's numbers counts as a value.", "The imaginary modes weren't calculated again with more k-points, although too few can make one where the bands are steep.", "There are imaginary modes at 3 of the 5 wavevectors that were calculated. The lowest calculated mode is 597i cm⁻¹ at the zone-boundary point q = (0, 0, 1). It has 51% of its kinetic energy on S and 40% on Sc.", "The remaining notes are on the crystal's structure and ground state.", "The magnetic order is undecided, since the lowest states are too close to rank with confidence."], "on_the_method": {"known_error": "This calculation's forces are unsound, so the errors that the method had in our tests don't apply to it."}}, "run_times": {"this_property": ["r²SCAN single point, 65 runs (spin-polarised): from 13 s (14 atoms, 128 k-points) to 6.8 min (28 atoms, 64 k-points) on 16 vCPUs, summing to 3.0 h.", "phonopy, phonon spectrum and thermal properties from given force constants (14 atoms): 2 s on 4 vCPUs (AMD EPYC).", "phonopy, phonon density of states from given force constants (14 atoms): 1 s on 4 vCPUs (AMD EPYC).", "Together these used 48 vCPU-hours."]}}